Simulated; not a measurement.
{"formula": "Pt2AgSn", "space_group": "P4/mmm", "property": "plasma frequency and Fermi velocity", "method": {"name": "r²SCAN", "program": "The DFT code and BoltzTraP2 26.3.1", "known_error": "In our tests on 28 metals, its plasma frequencies missed the measured ones by 13% in the median and were mostly too high, most of all in the magnets Fe and FeSn, at 1.7 and 2.6 times the measured."}, "notes": ["BoltzTraP2 interpolated the bands from 273 irreducible k-points. The sums over the Fermi surface are at 300 K, without spin–orbit coupling. The plasma frequency is Drude's, unscreened. All electrons are taken to have one mean free path λ, which isn't calculated. Correlations that make electrons heavier are left out."], "structure": {"cell": {"a": 4.132, "c": 3.951}, "sites": [["Pt", "2e", 0, 0.5, 0.5], ["Ag", "1a", 0, 0, 0], ["Sn", "1c", 0.5, 0.5, 0]], "relaxed_in": "r²SCAN", "starting_structure": "a calculated one from the Alexandria database"}, "values": {"plasma_frequency_eV": 6.19, "rms_fermi_velocity_1e5_m_per_s": 8.96, "resistivity_times_mean_free_path_1e-16_ohm_m2": 11.9, "lowest_plasma_frequency_eV": 5.25, "highest_plasma_frequency_eV": 7.74, "resistivity_times_mean_free_path_along_best_axis_1e-16_ohm_m2": 7.61, "resistivity_times_mean_free_path_along_worst_axis_1e-16_ohm_m2": 16.5}, "ground_state": {"method": "r²SCAN", "program": "dft", "energy_above_hull_meV_per_atom": 100, "magnetic_order": "none"}, "notes_on_the_results": {"notes": ["The plasma frequency is 5.25 eV in the ab plane and 7.74 along c, with a root mean square of 6.19. On their own k-mesh, these sums have 0.31 states per eV and atom at the Fermi level.", "The resistivity times λ is 16.5 × 10⁻¹⁶ Ω m² in the ab plane and 7.61 along c, with a harmonic mean of 11.9."]}, "run_times": {"this_property": ["r²SCAN single point with band energies, 3 runs (4 atoms, 640 k-points): from 6 s (bands at 115 k-points) to 19 s (bands at 320 k-points) on 4 vCPUs (Intel Xeon), summing to 43 s.", "BoltzTraP2, band interpolation and Boltzmann transport, 2 runs (4 atoms): 10 s (4 bands, 115 irreducible k-points) and 10 s (3 bands, 273 irreducible k-points) on 4 vCPUs (AMD EPYC).", "Together these used 4.2 vCPU-minutes."]}}